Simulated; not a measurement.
{"series": "Guests making the same hops into vacancies of amorphous Ru₈₀P₂₀, in which only the guest changes", "guest": "Be", "host": "amorphous Ru₈₀P₂₀", "what": "One Be atom on a site of Ru, hopping into a vacancy of that site's element beside it. A real glass needn't diffuse by vacancies, which can close up, above all when it's warm.", "method": "Plane-wave PAW DFT in our DFT code, in neutral cells at the host's own lattice, with a Gaussian smearing of 0.1 eV and no vibrational terms. r²SCAN relaxed the atoms to about 0.025 eV/Å, and ran climbing-image elastic bands to 0.06, at the one k-point (¼, ¼, ¼) and without the program's default test that a top has only one unstable direction. Its energies are single points with a search for lower electronic states, on a shifted 2×2×2 mesh, with a smooth cutoff centred on 510 eV, and are extrapolated to no smearing. PBEsol and RPBE have the same structures, scaled to the host's volume in that functional, with no relaxation or search of their own, so a very low barrier can come out negative. They start from r²SCAN's state, or for a foreign guest from V to Ni afresh, with a moment on it.", "search": "The learned potential PET-MAD-S 1.6 tried 96 random vacancies, each with up to three of its nearest like atoms. 89 stayed open at both ends of a hop with a barrier, and each took its easiest such hop. r²SCAN ran 12 of them for the host's own atom, and these are among those that it confirmed. So they aren't a fair sample of all its sites, and probably favour that atom over a guest. A guest starts from that atom's band. The potential also relaxed three bowed paths for it, and r²SCAN ran the lowest that went another way, if that was about as low. Other neighbours' hops, and the vacancy's way back round the guest, weren't tried.", "definitions": "The substitution energy is that of exchanging a host atom for the guest, with both elements as reservoirs. It and the binding count from any lower state to which the host relaxed once its atom was put back (host_settled_by_eV). A vacancy's formation energy is against its own element too. The binding is positive where the guest makes the vacancy cheaper to form. The barrier is the path's top over its start. The activation over the host's own atom is the guest's barrier, less that atom's on the same hop and less the binding. An element's reference is its crystal, relaxed in each functional: hexagonal close-packed Be; hexagonal close-packed Ru. A rate is (kT/h) exp(−barrier/kT), with that prefactor assumed, for a guest that is already at the start. It ignores the hop back, and so is no rate of diffusion. Neighbours lie within 0.45 Å of the sum of the two covalent radii. Charges and volumes are Bader's, and are null where the program warned of unstable basins at or beside the guest, and for Be, whose charges proved erratic. Moments are Hirshfeld's, and in a host that is otherwise no magnet a small one on the cell alone may be an artefact. atoms_near lists those within 3.6 Å of the guest, by their x, y and z from it in Å. band is at the one k-point, and gives each image's distance of the guest from its start in Å, and its energy in eV. Of the other bands, an unfinished one was usually stopped as too high, so its top is no saddle, and one to no well ends under 0.05 eV below its top. band's_warnings are the program's own codes. estimated_change_at_a_relaxed_volume_eV comes from the pressures and the bulk modulus, and isn't included in any value.", "lab_check": "This missed its check. In 16 cases in Pd–Cu–Si and Fe–Ni–B glasses, changes between guests in the main method's mean activation over the host's own atom were set against those in measured activation energies of diffusion (as tabulated by Faupel et al., Rev. Mod. Phys., 2003). They were off by a mean of 0.92 eV, or 105% of their measured size, and 20 of the 45 over 0.3 eV had the right sign. No barrier, binding, substitution energy or vacancy's energy was checked by itself.", "known_errors": "Sites differ, and one guest's barriers in one host scatter by a median 60% of their mean. A missed path leaves a barrier too high. Twice as many bowed paths from another seed moved 48 barriers by a mean of 0.000 eV (0.0% of their mean size). Going from the one k-point to the mesh moved 1309 barriers of voids and vacancies by a mean of 0.05 eV (5% of their mean size), and a 3×3×3 mesh then moved 16 voids' barriers by a mean of 0.02 eV (1% of their mean size). VASP's r²SCAN, on the same structures, differed from 23 barriers by a mean of 0.005 eV (0.5% of their mean size). The test of a top's order left 13 voids' barriers unchanged, 12 of them in metallic glasses. Three more, in trial cells of nitrides, gave no comparison, as the repeat found a lower start. No larger cell was tried.", "the_host": {"cells": "3 periodic cells with no surface, chosen from four or five for a low energy and no strong Bragg peak, though so small a cell can be partly ordered or demixed. Learned potentials quenched them from the melt (NEP89, under 1 GPa, at about 2 and 40 K/ps). The learned PET-MAD-S 1.6 annealed each briefly and kept whichever of 500 or more local disturbances, swaps of unlike atoms among them, lowered it, and r²SCAN relaxed it to about zero stress. Such a glass can still settle further, and a deposited film can be more porous, less pure or crystalline.", "atoms_in_a_cell": {"P": 20, "Ru": 80}, "in_r²SCAN_without_spin": {"density_g_cm3": 10.66, "one_cell's_rough_bulk_modulus_GPa": 290, "states_at_the_Fermi_level_per_eV_and_atom": 0.82, "mean_Bader_charges_e": {"P": -0.18, "Ru": 0.04}}}, "over_the_hops": {"on_Ru_sites": {"substitution_energy_eV": {"count": 4, "mean": {"r²SCAN": -0.37, "PBEsol": -0.34, "RPBE": -0.37}, "r²SCAN's_range": [-0.52, -0.17], "r²SCAN's_standard_error": 0.08, "methods'_agreement_beyond_0.05_eV": {"on_each_member's_sign": {"agree": 4, "disagree": 0}, "on_each_pair's_order": {"agree": 5, "disagree": 0, "too_close_to_tell": 1}}}, "binding_to_the_vacancy_eV": {"count": 4, "mean": {"r²SCAN": 0.03, "PBEsol": 0.02, "RPBE": 0.03}, "r²SCAN's_range": [-0.15, 0.26], "r²SCAN's_standard_error": 0.09, "methods'_agreement_beyond_0.05_eV": {"on_each_member's_sign": {"agree": 4, "disagree": 0}, "on_each_pair's_order": {"agree": 6, "disagree": 0}}}, "barrier_eV": {"count": 4, "mean": {"r²SCAN": 0.46, "PBEsol": 0.42, "RPBE": 0.43}, "r²SCAN's_range": [0.14, 0.79], "r²SCAN's_standard_error": 0.17, "methods'_agreement_beyond_0.05_eV": {"on_each_member's_sign": {"agree": 4, "disagree": 0}, "on_each_pair's_order": {"agree": 6, "disagree": 0}}}, "activation_over_the_host's_own_atom_eV": {"count": 4, "mean": {"r²SCAN": -0.54, "PBEsol": -0.57, "RPBE": -0.51}, "r²SCAN's_range": [0.2], "r²SCAN's_standard_error": 0.28, "methods'_agreement_beyond_0.05_eV": {"on_each_member's_sign": {"agree": 4, "disagree": 0}, "on_each_pair's_order": {"agree": 5, "disagree": 0, "too_close_to_tell": 1}}}}}, "hops": [{"hop": 1, "cell": 1, "between_sites_of": "Ru", "barrier_eV": {"r²SCAN": 0.79, "PBEsol": 0.77, "RPBE": 0.74}, "end_over_start_eV": {"r²SCAN": 0.54, "PBEsol": 0.47, "RPBE": 0.47}, "substitution_energy_eV": {"r²SCAN": -0.33, "PBEsol": -0.24, "RPBE": -0.31}, "binding_to_the_vacancy_eV": {"r²SCAN": 0.26, "PBEsol": 0.24, "RPBE": 0.25}, "activation_over_the_host's_own_atom_eV": {"PBEsol": -1.25, "RPBE": -1.08}, "barrier_of_the_host's_own_atom_eV": {"PBEsol": 1.78, "RPBE": 1.57}, "vacancy's_formation_energy_with_no_guest_eV": {"r²SCAN": 1.56, "PBEsol": 1.79, "RPBE": 1.5}, "log10_of_the_hop's_rate_per_s": {"100 °C": {"r²SCAN": 2.2, "PBEsol": 2.5, "RPBE": 2.9, "spread": 0.7}, "400 °C": {"r²SCAN": 7.2, "PBEsol": 7.4, "RPBE": 7.6, "spread": 0.4}}, "in_r²SCAN": {"with_no_vacancy": {"distance_from_the_site_Å": 0.4, "neighbours": {"P": {"count": 1, "shortest_Å": 2.42, "mean_Å": 2.42}, "Ru": {"count": 8, "shortest_Å": 2.45, "mean_Å": 2.58}}, "charge_e": null, "moment_μB": 0.0}, "at_the_start": {"neighbours": {"P": {"count": 1, "shortest_Å": 2.41, "mean_Å": 2.41}, "Ru": {"count": 7, "shortest_Å": 2.42, "mean_Å": 2.52}}, "charge_e": null, "moment_μB": 0.0}, "at_the_top": {"neighbours": {"P": {"count": 1, "shortest_Å": 2.36, "mean_Å": 2.36}, "Ru": {"count": 6, "shortest_Å": 2.28, "mean_Å": 2.45}}, "charge_e": null, "moment_μB": 0.0, "atoms_near": "Ru 0.68 -0.63 2.08; P 0.11 -1.69 -1.64; Ru 2.37 -0.18 -0.21; Ru -1.56 0.82 -1.60; Ru 0.89 0.60 -2.14; Ru -2.20 0.62 0.85; Ru 1.19 -2.57 0.17; P -0.69 1.10 2.57; Ru 2.51 1.38 1.93; P 0.75 3.44 0.35; Ru -1.29 -3.23 0.72; Ru -1.98 -1.62 -2.51"}, "moving_most_across_the_top": "the guest", "at_the_end": {"neighbours": {"P": {"count": 1, "shortest_Å": 2.47, "mean_Å": 2.47}, "Ru": {"count": 8, "shortest_Å": 2.48, "mean_Å": 2.59}}, "charge_e": null, "moment_μB": 0.0}, "jump_Å": 2.65, "neighbours_left_behind": 5, "other_atoms_that_moved_over_1_Å": [], "band": [[0.0, 0.0], [0.5, 0.19], [1.1, 0.51], [1.5, 0.83], [2.0, 0.74], [2.6, 0.57], [2.6, 0.69], [2.6, 0.58], [2.6, 0.56]], "moved_with_spin": false, "rise_in_the_cell's_pressure_from_start_to_top_GPa": 0.2, "estimated_change_at_a_relaxed_volume_eV": {"barrier": 0.01}}}, {"hop": 2, "cell": 1, "between_sites_of": "Ru", "barrier_eV": {"r²SCAN": 0.7, "PBEsol": 0.6, "RPBE": 0.65}, "end_over_start_eV": {"r²SCAN": 0.43, "PBEsol": 0.39, "RPBE": 0.4}, "substitution_energy_eV": {"r²SCAN": -0.47, "PBEsol": -0.44, "RPBE": -0.47}, "binding_to_the_vacancy_eV": {"r²SCAN": -0.07, "PBEsol": -0.06, "RPBE": -0.07}, "activation_over_the_host's_own_atom_eV": {"r²SCAN": 0.2, "PBEsol": 0.16, "RPBE": 0.23}, "barrier_of_the_host's_own_atom_eV": {"r²SCAN": 0.57, "PBEsol": 0.5, "RPBE": 0.5}, "vacancy's_formation_energy_with_no_guest_eV": {"r²SCAN": 1.53, "PBEsol": 1.74, "RPBE": 1.46}, "log10_of_the_hop's_rate_per_s": {"100 °C": {"r²SCAN": 3.5, "PBEsol": 4.8, "RPBE": 4.1, "spread": 1.3}, "400 °C": {"r²SCAN": 7.9, "PBEsol": 8.6, "RPBE": 8.3, "spread": 0.7}}, "in_r²SCAN": {"with_no_vacancy": {"distance_from_the_site_Å": 0.2, "neighbours": {"Ru": {"count": 10, "shortest_Å": 2.37, "mean_Å": 2.6}}, "charge_e": null, "moment_μB": 0.0}, "at_the_start": {"neighbours": {"Ru": {"count": 9, "shortest_Å": 2.4, "mean_Å": 2.61}}, "charge_e": null, "moment_μB": 0.0, "cell's_moment_μB": 1.0}, "at_the_top": {"neighbours": {"Ru": {"count": 5, "shortest_Å": 2.43, "mean_Å": 2.66}}, "charge_e": null, "moment_μB": 0.0, "cell's_moment_μB": 0.6, "atoms_near": "Ru 0.09 0.48 2.38; Ru 0.22 2.48 0.05; P -0.04 -0.16 -2.58; Ru -1.41 1.52 -1.83; Ru -0.81 -1.95 1.79; Ru 2.04 -1.10 1.63; Ru 0.22 -2.27 -1.95; Ru 1.42 1.61 -2.19; Ru -2.09 -2.43 -0.45; Ru 2.50 1.55 1.49; Ru 3.30 -0.13 -0.45; P -0.01 -3.50 0.13; Ru -1.84 2.30 2.01; Ru 2.22 -2.80 -0.39"}, "moving_most_across_the_top": "the guest", "at_the_end": {"neighbours": {"Ru": {"count": 6, "shortest_Å": 2.4, "mean_Å": 2.52}}, "charge_e": null, "moment_μB": 0.0}, "jump_Å": 2.72, "neighbours_left_behind": 8, "other_atoms_that_moved_over_1_Å": [], "band": [[0.0, 0.0], [0.3, 0.01], [0.6, 0.1], [1.2, 0.48], [1.8, 0.67], [2.3, 0.53], [2.7, 0.42]], "moved_with_spin": false, "rise_in_the_cell's_pressure_from_start_to_top_GPa": -0.49, "estimated_change_at_a_relaxed_volume_eV": {"barrier": -0.02}}}, {"hop": 3, "cell": 2, "between_sites_of": "Ru", "doubts": ["Some of these results are doubtful; see the notes after them."], "barrier_eV": {"r²SCAN": 0.14, "PBEsol": 0.1, "RPBE": 0.11}, "end_over_start_eV": {"r²SCAN": 0.09, "PBEsol": 0.04, "RPBE": 0.06}, "substitution_energy_eV": {"r²SCAN": -0.17, "PBEsol": -0.15, "RPBE": -0.17}, "binding_to_the_vacancy_eV": {"r²SCAN": 0.06, "PBEsol": 0.05, "RPBE": 0.06}, "activation_over_the_host's_own_atom_eV": {"r²SCAN": -0.59, "PBEsol": -0.6, "RPBE": -0.58}, "barrier_of_the_host's_own_atom_eV": {"r²SCAN": 0.67, "PBEsol": 0.65, "RPBE": 0.62}, "vacancy's_formation_energy_with_no_guest_eV": {"r²SCAN": 1.16, "PBEsol": 1.36, "RPBE": 1.12}, "log10_of_the_hop's_rate_per_s": {"100 °C": {"r²SCAN": 11.0, "PBEsol": 11.5, "RPBE": 11.5, "spread": 0.5}, "400 °C": {"r²SCAN": 12.1, "PBEsol": 12.4, "RPBE": 12.3, "spread": 0.3}}, "in_r²SCAN": {"with_no_vacancy": {"distance_from_the_site_Å": 0.4, "neighbours": {"P": {"count": 1, "shortest_Å": 2.28, "mean_Å": 2.28}, "Ru": {"count": 7, "shortest_Å": 2.36, "mean_Å": 2.49}}, "charge_e": null, "moment_μB": 0.0}, "at_the_start": {"neighbours": {"P": {"count": 1, "shortest_Å": 2.18, "mean_Å": 2.18}, "Ru": {"count": 6, "shortest_Å": 2.29, "mean_Å": 2.52}}, "charge_e": null, "moment_μB": 0.0, "atoms_near": "P 0.50 2.12 -0.19; Ru -1.62 -1.18 1.11; Ru -0.08 -2.02 -1.22; Ru 1.24 -1.62 1.26; Ru 2.47 0.61 0.30; Ru -2.04 1.56 -0.85; P -2.42 -0.77 -1.00; Ru -0.93 0.01 -2.65; Ru 1.00 2.00 2.28; Ru -0.59 -0.09 3.16; Ru -2.85 1.26 1.63; Ru -0.31 2.56 -2.46; Ru -1.10 3.25 1.03"}, "at_the_top": {"neighbours": {"P": {"count": 2, "shortest_Å": 2.38, "mean_Å": 2.4}, "Ru": {"count": 6, "shortest_Å": 2.3, "mean_Å": 2.62}}, "charge_e": null, "moment_μB": 0.0, "atoms_near": "Ru 1.13 1.24 1.58; P -0.43 -0.80 -2.20; P 0.62 -2.28 0.51; Ru -2.15 0.51 -1.30; Ru -2.07 -1.52 0.36; Ru -0.11 -1.07 2.38; P -0.86 2.46 1.00; Ru 0.17 1.58 -2.34; Ru 2.35 1.35 -0.82; Ru 1.57 -1.78 -1.71; Ru 3.25 -0.56 0.47; Ru 0.84 3.33 -0.27"}, "moving_most_across_the_top": "the guest", "at_the_end": {"neighbours": {"P": {"count": 2, "shortest_Å": 2.37, "mean_Å": 2.39}, "Ru": {"count": 7, "shortest_Å": 2.3, "mean_Å": 2.65}}, "charge_e": null, "moment_μB": 0.0}, "jump_Å": 2.03, "neighbours_left_behind": 3, "other_atoms_that_moved_over_1_Å": [], "band": [[0.0, 0.0], [0.1, 0.06], [0.1, 0.06], [0.7, 0.16], [1.5, 0.16], [1.9, 0.16], [2.0, 0.15]], "other_bands'_tops_eV": ["0.33"], "moved_with_spin": false, "rise_in_the_cell's_pressure_from_start_to_top_GPa": 0.14, "estimated_change_at_a_relaxed_volume_eV": {"barrier": 0.01}}, "notes_on_the_results": {"doubts": ["The end lies under 0.05 eV below the top, on the band or in the single points, so the guest may fall straight back."]}}, {"hop": 4, "cell": 3, "between_sites_of": "Ru", "barrier_eV": {"r²SCAN": 0.21, "PBEsol": 0.19, "RPBE": 0.23}, "end_over_start_eV": {"r²SCAN": -0.39, "PBEsol": -0.51, "RPBE": -0.42}, "substitution_energy_eV": {"r²SCAN": -0.52, "PBEsol": -0.52, "RPBE": -0.52}, "binding_to_the_vacancy_eV": {"r²SCAN": -0.15, "PBEsol": -0.14, "RPBE": -0.14}, "activation_over_the_host's_own_atom_eV": {"r²SCAN": -0.63, "PBEsol": -0.59, "RPBE": -0.59}, "barrier_of_the_host's_own_atom_eV": {"r²SCAN": 1.0, "PBEsol": 0.92, "RPBE": 0.97}, "vacancy's_formation_energy_with_no_guest_eV": {"r²SCAN": 1.51, "PBEsol": 1.84, "RPBE": 1.46}, "log10_of_the_hop's_rate_per_s": {"100 °C": {"r²SCAN": 10.0, "PBEsol": 10.4, "RPBE": 9.7, "spread": 0.7}, "400 °C": {"r²SCAN": 11.5, "PBEsol": 11.8, "RPBE": 11.4, "spread": 0.4}}, "in_r²SCAN": {"with_no_vacancy": {"distance_from_the_site_Å": 0.2, "neighbours": {"P": {"count": 1, "shortest_Å": 2.3, "mean_Å": 2.3}, "Ru": {"count": 8, "shortest_Å": 2.31, "mean_Å": 2.54}}, "charge_e": null, "moment_μB": 0.0}, "at_the_start": {"neighbours": {"P": {"count": 1, "shortest_Å": 2.27, "mean_Å": 2.27}, "Ru": {"count": 6, "shortest_Å": 2.31, "mean_Å": 2.44}}, "charge_e": null, "moment_μB": 0.0, "cell's_moment_μB": 0.5, "atoms_near": "P 0.88 -1.15 1.74; Ru -1.56 1.69 -0.15; Ru -1.31 -0.77 -1.81; Ru 0.65 -2.23 -0.53; Ru 1.23 2.07 0.05; Ru 2.15 0.05 -1.22; Ru -0.02 1.49 -2.25; Ru -1.37 -0.63 2.46; Ru 1.00 1.08 2.58; Ru 2.92 -1.65 0.57; P -3.24 0.36 -1.07; Ru -1.77 1.96 2.44"}, "at_the_top": {"neighbours": {"P": {"count": 1, "shortest_Å": 2.32, "mean_Å": 2.32}, "Ru": {"count": 5, "shortest_Å": 2.28, "mean_Å": 2.42}}, "charge_e": null, "moment_μB": 0.0, "cell's_moment_μB": 0.4, "atoms_near": "Ru -0.42 -0.11 2.24; Ru -0.43 -0.25 -2.24; P 1.78 -0.58 1.37; Ru -0.67 2.20 -0.58; Ru 1.54 -1.65 -0.92; Ru -2.49 0.74 0.78; P -2.37 0.90 -1.46; Ru 0.58 -2.56 1.63; Ru -0.89 2.46 2.04; Ru 1.86 1.63 2.24; Ru 2.19 2.54 -0.37; Ru 0.89 1.98 -2.62; Ru 3.06 0.56 -1.50; P 0.14 -2.54 -2.53"}, "moving_most_across_the_top": "the guest", "at_the_end": {"neighbours": {"Ru": {"count": 8, "shortest_Å": 2.38, "mean_Å": 2.55}}, "charge_e": null, "moment_μB": 0.0}, "jump_Å": 2.99, "neighbours_left_behind": 6, "other_atoms_that_moved_over_1_Å": [], "band": [[0.0, 0.0], [0.0, 0.03], [0.3, 0.05], [0.7, 0.15], [1.1, 0.18], [1.3, 0.17], [2.0, 0.06], [2.4, -0.13], [3.0, -0.42], [3.0, -0.39], [3.0, -0.39]], "band's_warnings": ["neb_end_point"], "moved_with_spin": false, "rise_in_the_cell's_pressure_from_start_to_top_GPa": -0.08, "estimated_change_at_a_relaxed_volume_eV": {"barrier": 0.0}}}], "run_times": ["r²SCAN relaxations and elastic bands in our DFT code, for a hop into a vacancy, 4 runs (99 atoms): 25 to 40 s each on one H200.", "searches for lower electronic states, and single points in r²SCAN, PBEsol and RPBE, in our DFT code, 6 runs (99 to 100 atoms): 35 to 132 s each on one H200.", "a search for paths on the learned potential PET-MAD-S 1.6, 4 runs (99 atoms): 381 to 1,044 s each on 4 vCPUs (AMD EPYC, Intel Xeon).", "r²SCAN relaxations and elastic bands in our DFT code, for a hop into a vacancy, 4 runs (99 atoms): 25 to 65 s each on one H100.", "searches for lower electronic states, and single points in r²SCAN, PBEsol and RPBE, in our DFT code, 9 runs (99 to 100 atoms): 32 to 114 s each on one H100.", "r²SCAN relaxations in our DFT code, of a guest on the host's site, 4 runs (100 atoms): 165 to 245 s each on 8 vCPUs (AMD EPYC 9755).", "r²SCAN relaxation of an element's crystal in our DFT code, 2 runs (2 atoms): 7 to 12 s each on 8 vCPUs (AMD EPYC).", "PBEsol relaxation of an element's crystal in our DFT code, 2 runs (2 atoms): 6 to 9 s each on 8 vCPUs (AMD EPYC).", "RPBE relaxation of an element's crystal in our DFT code, 2 runs (2 atoms): 6 to 8 s each on 8 vCPUs (AMD EPYC)."]}